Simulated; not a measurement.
{"material": "Ba₀.₅Pb₀.₅SnO₃/LaLuO₃ on Ba₀.₅Pb₀.₅SnO₃(001)", "family": "junctions of perovskite oxides", "design": {"substrate": "Ba0.5Pb0.5SnO3", "face": "001", "first": "Ba0.5Pb0.5SnO3", "second": "LaLuO3"}, "junction": "Ba₀.₅Pb₀.₅SnO₃/LaLuO₃ on Ba₀.₅Pb₀.₅SnO₃(001)", "structure": "perovskite", "substrate": "Ba₀.₅Pb₀.₅SnO₃", "face": "(001)", "method": {"program": "dft", "version": "0.2.0 for most permittivities and relaxations of superlattices", "settings": "PAW at 520 eV. Each layer is relaxed in r²SCAN as a strained bulk crystal. Its band edges are those of a dielectric-dependent hybrid, which is PBE0 with its share of exact exchange set once to the inverse of the layer's electronic permittivity in r²SCAN. r²SCAN adds the shifts from a finer k-mesh and from spin–orbit coupling. The potentials at the atoms of an r²SCAN superlattice line up the two layers, whose middles are held while the interfaces relax, and the barriers are the mean of its two interfaces'."}, "check_against_measurements": {"summary": "The barrier for holes was compared with five measured junctions (Schafranek et al., 2011; Treske et al., 2015; Baniecki et al., 2017; Kim et al., 2019; Hoffmann et al., 2026), which are too few for a verdict. Two of the five are photoemission values that their authors think 0.3 and 0.4 eV too small, and two more junctions were left out since laboratories disagree. Its mean error was 0.58 eV in a value, more than the measured values' mean size of 0.34 eV, and 0.43 eV in a change between two junctions, which beats predicting no change (0.73 eV) only through one of the five. Two barriers calculated as 1.1 eV were measured as 0.16 and 0.30 eV, and one calculated as −0.54 eV as 0.15 eV. HSE06, which hadn't been chosen beforehand, did better on the same five, with 0.37 eV in a value and 0.16 eV in a change. The barrier for electrons did worse than predicting no change, with a mean error of 1.2 eV on six junctions, whose values were derived from valence offsets and gaps, or from tunnelling fits that their authors call underestimates (Kim et al., 2017 and 2019; Cho et al., 2021). Alloys and the gaps are unchecked.", "properties": {"barrier for holes": {"bar": "missed, with too few cases, an error in a change of 0.43 eV, against a bar of 0.35 and 0.73 for predicting no change, and an error in a value of 0.58 eV, against a bar of 0.17", "least_change_taken_as_resolved": "0.75 eV"}}, "failed": {"barrier for electrons": "an error in a change of 0.83 eV, against a bar of 0.13 and 0.27 for predicting no change"}}, "warnings": "An alloy is one small ordered cell, the interfaces are undoped, and the atoms don't vibrate. Whether a layer could be grown, or would relax its strain, separate or take another structure, is untested. Each bulk layer keeps a centre of inversion, so a ferroelectric is calculated unpolarised. The superlattice's free planes can polarise. In five junctions with a titanate, barring their moves in the plane changed the r²SCAN line-up by up to 0.05 eV. Relaxed in the DFT code's r²SCAN, eleven alloys' lattice constants lay from 0.1% below to 0.8% above the interpolated ones, so an alloy's strains can be out by that much. Two B cations in equal amounts are in rock-salt order, whose gap may be far from a random alloy's. The layers share an AO plane at one interface and a BO₂ plane at the other, and the barriers are the mean of the two. Those planes leave no charge even where the cations' valences differ, so any electron gas is left out.", "definitions": "The barrier for electrons is the second layer's conduction edge less the first's, and that for holes is the first's valence edge less the second's. Of the four methods, the last is the result, and the only one that the check against measurements speaks of. The substrate only sets the lattice in the plane. Strain is positive under tension, against a lattice that in an alloy is interpolated linearly between calculated ones.", "barriers_from_the_first_layer_into_the_second_eV": {"r²SCAN": {"electrons": 3.346, "holes": -0.726}, "HSE06": {"electrons": 3.915, "holes": -0.312}, "dielectric-dependent hybrid": {"electrons": 3.989, "holes": -0.214}, "that hybrid with spin–orbit coupling": {"electrons": 4.005, "holes": -0.436}}, "calculated_alignment": "staggered (type II)", "layers": [{"material": "Ba₀.₅Pb₀.₅SnO₃", "is_an_ordered_model_of_an_alloy": true, "strains_along_the_cell_vectors_in_the_plane_percent": [0.0, 0.0], "principal_strains_in_the_plane_percent": [0.0, 0.0], "strain_along_the_growth_percent": 0.37, "mean_bonds_A": {"Sn–O": 2.064}, "mean_B_O_B_angles_degrees": {"in the plane": 169.9, "across the plane": 165.9}, "electronic_permittivity_r2scan": 4.87, "share_of_exact_exchange": 0.205, "orbitals_of_the_edges_r2scan": {"valence": {"O 2p": 0.836, "Pb 6s": 0.15, "Pb 6p": 0.006}, "conduction": {"O 2s": 0.172, "O 2p": 0.174, "Sn 5s": 0.612, "Ba 6s": 0.011, "Pb 6s": 0.027}}, "gap_eV": {"r²SCAN": 1.965, "HSE06": 2.696, "dielectric-dependent hybrid": 3.028, "that hybrid with spin–orbit coupling": 3.025}, "structure_before_relaxing_A": {"symbols": ["O", "O", "O", "O", "O", "O", "O", "O", "O", "O", "O", "O", "Sn", "Sn", "Sn", "Sn", "Ba", "Pb", "Ba", "Pb"], "cell": [[5.801, 0.0, 0.0], [0.0, 5.801, 0.0], [0.0, 0.0, 8.203]], "positions": [[1.305225, 1.595275, -0.205096], [4.205725, 1.305225, 0.205096], [1.595275, 4.495775, -0.205096], [4.495775, 4.205725, 0.205096], [0.29002, 0.0, 2.05075], [2.61048, 2.9005, 2.05075], [1.305225, 1.595275, 4.306596], [4.205725, 1.305225, 3.896404], [1.595275, 4.495775, 4.306596], [4.495775, 4.205725, 3.896404], [-0.29002, 0.0, 6.15225], [3.19052, 2.9005, 6.15225], [0.0, 0.0, 0.0], [2.9005, 2.9005, 0.0], [0.0, 0.0, 4.1015], [2.9005, 2.9005, 4.1015], [2.9005, 0.0, 2.05075], [0.0, 2.9005, 2.05075], [2.9005, 0.0, 6.15225], [0.0, 2.9005, 6.15225]]}, "structure_after_relaxing_A": {"symbols": ["O", "O", "O", "O", "O", "O", "O", "O", "O", "O", "O", "O", "Sn", "Sn", "Sn", "Sn", "Ba", "Pb", "Ba", "Pb"], "cell": [[5.801, 0.0, 0.0], [0.0, 5.801, 0.0], [0.0, 0.0, 8.233284]], "positions": [[1.346088, 1.554399, 8.070616], [4.250444, 1.349955, 0.000765], [1.550556, 4.451045, 8.232518], [4.454912, 4.246601, 0.162667], [0.1122, 0.228698, 2.058321], [2.671036, 2.789172, 2.058321], [1.346088, 1.554399, 4.279309], [4.250444, 1.349955, 4.115876], [1.550556, 4.451045, 4.117407], [4.454912, 4.246601, 3.953974], [5.6888, -0.228698, 6.174963], [3.129964, 3.011828, 6.174963], [-0.0, 0.0, -0.0], [2.9005, 2.9005, -0.0], [-0.0, 0.0, 4.116642], [2.9005, 2.9005, 4.116642], [2.932734, -0.032411, 2.058321], [0.134153, 2.765682, 2.058321], [2.868266, 0.032411, 6.174963], [-0.134153, 3.035318, 6.174963]]}}, {"material": "LaLuO₃", "is_an_ordered_model_of_an_alloy": false, "strains_along_the_cell_vectors_in_the_plane_percent": [-1.93, -1.93], "principal_strains_in_the_plane_percent": [-1.93, -1.93], "strain_along_the_growth_percent": 1.89, "mean_bonds_A": {"Lu–O": 2.196}, "warning": "The spin–orbit shift of a valence edge with Lu 4f in it is r²SCAN's, and is too large. In LaLuO₃ the DFT code gives 0.21 eV in r²SCAN, and 0.04 eV in the hybrid itself.", "mean_B_O_B_angles_degrees": {"in the plane": 142.0, "across the plane": 142.6}, "electronic_permittivity_r2scan": 4.38, "share_of_exact_exchange": 0.228, "orbitals_of_the_edges_r2scan": {"valence": {"O 2p": 0.655, "Lu 5p": 0.007, "Lu 4f": 0.3, "La 5d": 0.025, "La 4f": 0.008}, "conduction": {"O 2p": 0.019, "Lu 5d": 0.314, "La 5d": 0.127, "La 4f": 0.539}}, "gap_eV": {"r²SCAN": 4.584, "HSE06": 6.299, "dielectric-dependent hybrid": 6.802, "that hybrid with spin–orbit coupling": 6.594}, "structure_before_relaxing_A": {"symbols": ["O", "O", "O", "O", "O", "O", "O", "O", "O", "O", "O", "O", "Lu", "Lu", "Lu", "Lu", "La", "La", "La", "La"], "cell": [[5.801, 0.0, 0.0], [0.0, 5.801, 0.0], [0.0, 0.0, 8.463248]], "positions": [[1.305225, 1.595275, -0.211583], [4.205725, 1.305225, 0.211583], [1.595275, 4.495775, -0.211583], [4.495775, 4.205725, 0.211583], [0.290047, 0.0, 2.115812], [2.610453, 2.9005, 2.115812], [1.305225, 1.595275, 4.443207], [4.205725, 1.305225, 4.020041], [1.595275, 4.495775, 4.443207], [4.495775, 4.205725, 4.020041], [-0.290047, 0.0, 6.347436], [3.190547, 2.9005, 6.347436], [0.0, 0.0, 0.0], [2.9005, 2.9005, 0.0], [0.0, 0.0, 4.231624], [2.9005, 2.9005, 4.231624], [2.9005, 0.0, 2.115812], [0.0, 2.9005, 2.115812], [2.9005, 0.0, 6.347436], [0.0, 2.9005, 6.347436]]}, "structure_after_relaxing_A": {"symbols": ["O", "O", "O", "O", "O", "O", "O", "O", "O", "O", "O", "O", "Lu", "Lu", "Lu", "Lu", "La", "La", "La", "La"], "cell": [[5.801, 0.0, 0.0], [0.0, 5.801, 0.0], [0.0, 0.0, 8.523165]], "positions": [[1.14387, 1.75824, 7.966657], [4.04437, 1.14226, 0.556508], [1.75663, 4.65874, 7.966657], [4.65713, 4.04276, 0.556508], [0.674642, 0.255316, 2.130791], [2.225858, 3.155816, 2.130791], [1.14387, 1.75824, 4.818091], [4.04437, 1.14226, 3.705074], [1.75663, 4.65874, 4.818091], [4.65713, 4.04276, 3.705074], [5.126358, -0.255316, 6.392374], [3.575142, 2.645184, 6.392374], [0.0, 0.0, 0.0], [2.9005, 2.9005, 0.0], [0.0, 0.0, 4.261582], [2.9005, 2.9005, 4.261582], [2.987325, -0.258035, 2.130791], [-0.086825, 2.642465, 2.130791], [2.813675, 0.258035, 6.392374], [0.086825, 3.158535, 6.392374]]}}], "superlattice": {"thicknesses_A": {"Ba₀.₅Pb₀.₅SnO₃": 22.6, "LaLuO₃": 27.7}, "atoms_held": [1, 3, 6, 8, 11, 14, 17, 20, 23, 26, 29, 31, 34, 36, 39, 42, 45, 48, 51, 53, 56, 59, 63, 66, 70, 73, 76, 79, 82, 85, 89, 92, 95, 98, 102, 105, 108, 111, 115, 118], "structure_before_relaxing_A": {"symbols": ["O", "O", "O", "O", "O", "O", "O", "O", "O", "O", "O", "O", "O", "O", "O", "O", "O", "O", "O", "O", "O", "O", "O", "O", "O", "O", "O", "O", "O", "O", "O", "O", "O", "Sn", "Sn", "Sn", "Sn", "Sn", "Sn", "Sn", "Sn", "Sn", "Sn", "Sn", "Ba", "Ba", "Ba", "Pb", "Pb", "Pb", "Ba", "Ba", "Pb", "Pb", "Pb", "O", "O", "O", "O", "O", "O", "O", "O", "O", "O", "O", "O", "O", "O", "O", "O", "O", "O", "O", "O", "O", "O", "O", "O", "O", "O", "O", "O", "O", "O", "O", "O", "O", "O", "O", "O", "O", "O", "O", "Lu", "Lu", "Lu", "Lu", "Lu", "Lu", "Lu", "Lu", "Lu", "Lu", "Lu", "Lu", "Lu", "La", "La", "La", "La", "La", "La", "La", "La", "La", "La", "La", "La", "La"], "cell": [[5.801, 0.0, 0.0], [0.0, 5.801, 0.0], [0.0, 0.0, 50.341817]], "positions": [[1.346088, 1.554399, 50.179149], [1.346088, 1.554399, 8.070616], [1.346088, 1.554399, 16.3039], [4.250444, 1.349955, 8.234049], [4.250444, 1.349955, 16.467333], [1.550556, 4.451045, 50.341051], [1.550556, 4.451045, 8.232518], [1.550556, 4.451045, 16.465802], [4.454912, 4.246601, 8.395951], [4.454912, 4.246601, 16.629235], [0.1122, 0.228698, 2.058321], [0.1122, 0.228698, 10.291605], [0.1122, 0.228698, 18.524889], [2.671036, 2.789172, 2.058321], [2.671036, 2.789172, 10.291605], [2.671036, 2.789172, 18.524889], [1.346088, 1.554399, 4.279309], [1.346088, 1.554399, 12.512593], [1.346088, 1.554399, 20.745877], [4.250444, 1.349955, 4.115876], [4.250444, 1.349955, 12.34916], [4.250444, 1.349955, 20.582444], [1.550556, 4.451045, 4.117407], [1.550556, 4.451045, 12.350691], [1.550556, 4.451045, 20.583975], [4.454912, 4.246601, 3.953974], [4.454912, 4.246601, 12.187258], [4.454912, 4.246601, 20.420542], [5.6888, 5.572302, 6.174963], [5.6888, 5.572302, 14.408247], [3.129964, 3.011828, 6.174963], [3.129964, 3.011828, 14.408247], [3.129964, 3.011828, 22.641531], [-0.0, -0.0, 0.0], [-0.0, -0.0, 8.233284], [-0.0, -0.0, 16.466568], [2.9005, 2.9005, 8.233284], [2.9005, 2.9005, 16.466568], [-0.0, -0.0, 4.116642], [-0.0, -0.0, 12.349926], [-0.0, -0.0, 20.58321], [2.9005, 2.9005, 4.116642], [2.9005, 2.9005, 12.349926], [2.9005, 2.9005, 20.58321], [2.932734, 5.768589, 2.058321], [2.932734, 5.768589, 10.291605], [2.932734, 5.768589, 18.524889], [0.134153, 2.765682, 2.058321], [0.134153, 2.765682, 10.291605], [0.134153, 2.765682, 18.524889], [2.868266, 0.032411, 6.174963], [2.868266, 0.032411, 14.408247], [5.666847, 3.035318, 6.174963], [5.666847, 3.035318, 14.408247], [5.666847, 3.035318, 22.641531], [1.14387, 1.75824, 24.215814], [1.14387, 1.75824, 32.738979], [1.14387, 1.75824, 41.262144], [4.04437, 1.14226, 25.32883], [4.04437, 1.14226, 33.851995], [4.04437, 1.14226, 42.37516], [4.04437, 1.14226, 0.556508], [1.75663, 4.65874, 24.215814], [1.75663, 4.65874, 32.738979], [1.75663, 4.65874, 41.262144], [4.65713, 4.04276, 25.32883], [4.65713, 4.04276, 33.851995], [4.65713, 4.04276, 42.37516], [4.65713, 4.04276, 0.556508], [0.674642, 0.255316, 26.903113], [0.674642, 0.255316, 35.426278], [0.674642, 0.255316, 43.949443], [2.225858, 3.155816, 26.903113], [2.225858, 3.155816, 35.426278], [2.225858, 3.155816, 43.949443], [1.14387, 1.75824, 29.590413], [1.14387, 1.75824, 38.113578], [1.14387, 1.75824, 46.636743], [4.04437, 1.14226, 28.477396], [4.04437, 1.14226, 37.000561], [4.04437, 1.14226, 45.523726], [1.75663, 4.65874, 29.590413], [1.75663, 4.65874, 38.113578], [1.75663, 4.65874, 46.636743], [4.65713, 4.04276, 28.477396], [4.65713, 4.04276, 37.000561], [4.65713, 4.04276, 45.523726], [5.126358, 5.545684, 22.641531], [5.126358, 5.545684, 31.164696], [5.126358, 5.545684, 39.687861], [5.126358, 5.545684, 48.211026], [3.575142, 2.645184, 31.164696], [3.575142, 2.645184, 39.687861], [3.575142, 2.645184, 48.211026], [0.0, -0.0, 24.772322], [0.0, -0.0, 33.295487], [0.0, -0.0, 41.818652], [2.9005, 2.9005, 24.772322], [2.9005, 2.9005, 33.295487], [2.9005, 2.9005, 41.818652], [2.9005, 2.9005, 0.0], [0.0, -0.0, 29.033904], [0.0, -0.0, 37.557069], [0.0, -0.0, 46.080234], [2.9005, 2.9005, 29.033904], [2.9005, 2.9005, 37.557069], [2.9005, 2.9005, 46.080234], [2.987325, 5.542965, 26.903113], [2.987325, 5.542965, 35.426278], [2.987325, 5.542965, 43.949443], [5.714175, 2.642465, 26.903113], [5.714175, 2.642465, 35.426278], [5.714175, 2.642465, 43.949443], [2.813675, 0.258035, 22.641531], [2.813675, 0.258035, 31.164696], [2.813675, 0.258035, 39.687861], [2.813675, 0.258035, 48.211026], [0.086825, 3.158535, 31.164696], [0.086825, 3.158535, 39.687861], [0.086825, 3.158535, 48.211026]]}, "structure_after_relaxing_A": {"symbols": ["O", "O", "O", "O", "O", "O", "O", "O", "O", "O", "O", "O", "O", "O", "O", "O", "O", "O", "O", "O", "O", "O", "O", "O", "O", "O", "O", "O", "O", "O", "O", "O", "O", "Sn", "Sn", "Sn", "Sn", "Sn", "Sn", "Sn", "Sn", "Sn", "Sn", "Sn", "Ba", "Ba", "Ba", "Pb", "Pb", "Pb", "Ba", "Ba", "Pb", "Pb", "Pb", "O", "O", "O", "O", "O", "O", "O", "O", "O", "O", "O", "O", "O", "O", "O", "O", "O", "O", "O", "O", "O", "O", "O", "O", "O", "O", "O", "O", "O", "O", "O", "O", "O", "O", "O", "O", "O", "O", "O", "Lu", "Lu", "Lu", "Lu", "Lu", "Lu", "Lu", "Lu", "Lu", "Lu", "Lu", "Lu", "Lu", "La", "La", "La", "La", "La", "La", "La", "La", "La", "La", "La", "La", "La"], "cell": [[5.801, 0.0, 0.0], [0.0, 5.801, 0.0], [0.0, 0.0, 50.341817]], "positions": [[1.190104, 1.591965, 49.82127], [1.346088, 1.554399, 8.070616], [1.415865, 1.473791, 16.264511], [4.250444, 1.349955, 8.234049], [4.325006, 1.436375, 16.571766], [1.623084, 4.621006, 49.839407], [1.550556, 4.451045, 8.232518], [1.481686, 4.390301, 16.375048], [4.454912, 4.246601, 8.395951], [4.391175, 4.297521, 16.652887], [0.218651, -0.154563, 2.03023], [0.1122, 0.228698, 10.291605], [0.230036, 0.160769, 18.529569], [2.662014, 2.906906, 2.108373], [2.671036, 2.789172, 10.291605], [2.574539, 2.869909, 18.542441], [1.479851, 1.397837, 4.317366], [1.346088, 1.554399, 12.512593], [1.395205, 1.532599, 20.916722], [4.322885, 1.406225, 4.05203], [4.250444, 1.349955, 12.34916], [4.277838, 1.388801, 20.315128], [1.413355, 4.321941, 4.255606], [1.550556, 4.451045, 12.350691], [1.671239, 4.579265, 20.87527], [4.393666, 4.305339, 3.938048], [4.454912, 4.246601, 12.187258], [4.471249, 4.267621, 20.247158], [5.648151, 5.577761, 6.1852], [5.6888, 5.572302, 14.408247], [3.150727, 2.998321, 6.174688], [3.129964, 3.011828, 14.408247], [3.281308, 2.747495, 22.58768], [-0.040919, 0.007781, -0.091176], [0.0, 0.0, 8.233284], [0.00653, -0.007218, 16.472172], [2.9005, 2.9005, 8.233284], [2.858287, 2.905831, 16.474355], [0.011212, 0.030944, 4.121272], [0.0, 0.0, 12.349926], [-0.013459, -0.009491, 20.587072], [2.869285, 2.886535, 4.125692], [2.9005, 2.9005, 12.349926], [2.937947, 2.941297, 20.582629], [2.910394, 5.790704, 2.101601], [2.932734, 5.768589, 10.291605], [2.905201, 5.779497, 18.504136], [-0.031813, 3.134846, 2.157218], [0.134153, 2.765682, 10.291605], [-0.064588, 2.760433, 18.472829], [2.883489, 0.019887, 6.188146], [2.868266, 0.032411, 14.408247], [5.69401, 3.067479, 6.179725], [5.666847, 3.035318, 14.408247], [5.846157, 2.829831, 22.635537], [1.104766, 1.811603, 24.365833], [1.14387, 1.75824, 32.738979], [1.146422, 1.757124, 41.257885], [4.059883, 1.143119, 25.173056], [4.04437, 1.14226, 33.851995], [4.054423, 1.157773, 42.39065], [4.072859, 1.071531, 0.069034], [1.967788, 4.846072, 24.354588], [1.75663, 4.65874, 32.738979], [1.751708, 4.658909, 41.258176], [4.658814, 4.062339, 25.344515], [4.65713, 4.04276, 33.851995], [4.644955, 4.057734, 42.388201], [4.737658, 4.048579, 0.164985], [0.674479, 0.240064, 26.887678], [0.674642, 0.255316, 35.426278], [0.680068, 0.263192, 43.942547], [2.240619, 3.161018, 26.893463], [2.225858, 3.155816, 35.426278], [2.210962, 3.161591, 43.93403], [1.16684, 1.744977, 29.584428], [1.14387, 1.75824, 38.113578], [1.11713, 1.774091, 46.638694], [4.072086, 1.16123, 28.415997], [4.04437, 1.14226, 37.000561], [4.033818, 1.130501, 45.550526], [1.751852, 4.644726, 29.599816], [1.75663, 4.65874, 38.113578], [1.783152, 4.685314, 46.610093], [4.668788, 4.043295, 28.460518], [4.65713, 4.04276, 37.000561], [4.659506, 4.036287, 45.542659], [5.322667, 5.870016, 22.579288], [5.125781, 5.547287, 31.157657], [5.126358, 5.545684, 39.687861], [5.222178, 5.579354, 48.196925], [3.583663, 2.640363, 31.158862], [3.575142, 2.645184, 39.687861], [3.494396, 2.702222, 48.16052], [0.056631, -0.054601, 24.770443], [0.0, 0.0, 33.295487], [-0.000153, 0.003804, 41.814408], [2.886448, 2.926758, 24.78267], [2.9005, 2.9005, 33.295487], [2.897237, 2.903986, 41.813999], [2.931226, 2.908155, -0.031065], [0.004833, -0.004788, 29.020309], [0.0, 0.0, 37.557069], [0.024475, -0.004395, 46.055929], [2.917229, 2.90612, 29.021171], [2.9005, 2.9005, 37.557069], [2.869049, 2.902062, 46.05702], [3.009652, 5.557915, 26.834126], [2.987325, 5.542965, 35.426278], [2.993521, 5.543627, 43.953967], [5.731514, 2.625617, 26.874996], [5.714175, 2.642465, 35.426278], [5.70087, 2.644674, 43.950785], [2.891893, 0.225506, 22.658973], [2.809826, 0.25659, 31.159526], [2.813675, 0.258035, 39.687861], [2.83862, 0.254695, 48.210183], [0.097474, 3.156824, 31.149176], [0.086825, 3.158535, 39.687861], [0.024424, 3.12196, 48.239383]]}}, "run_times": ["r²SCAN relaxation of a strained layer in the DFT code, 4 runs (20 atoms): 36 to 176 s each on 16 vCPUs (AMD EPYC, Intel Xeon).", "r²SCAN bands and permittivity of a strained layer in the DFT code, 2 runs (20 atoms): 166 to 213 s each on 16 vCPUs (Intel Xeon).", "r²SCAN, HSE06, dielectric-dependent hybrid and spin–orbit levels of a strained layer in the DFT code, 2 runs (20 atoms): 121 to 349 s each on 16 vCPUs (AMD EPYC, Intel Xeon).", "r²SCAN relaxation of the superlattice (120 atoms): 715 s on 16 vCPUs (Intel Xeon)."]}